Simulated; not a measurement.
{"molecule": "Y(NMe2)3", "what": "The cross section and rate for the ionisation of tris(dimethylamido)yttrium by electrons, with its polarisability, in the gas", "formula": "C6H18N3Y", "ligands": {"NMe2": "dimethylamido"}, "about": "Each species is calculated as one molecule in vacuum, in its lowest form found. Molecules are chosen to fill series, and some have never been made.", "series": ["The ions of M(NMe2)3, in the gas", "The ions of Y(NMe2)2X, in the gas", "The ions of YX3, in the gas", "The ions of YH₃₋ₙ(NMe2)ₙ, in the gas", "The ions of YCl₃₋ₙ(NMe2)ₙ, in the gas", "The ions of Y(NH2)₃₋ₙ(NMe2)ₙ, in the gas", "The ions of Y(NMe2)₃₋ₙ(OH)ₙ, in the gas"], "method": {"structure": "The lowest form found of the neutral, a singlet, from starts that the learned potential OrbMol-v2 proposed. It was relaxed in ωB97X-D3(BJ), in PySCF.", "cross_section": "The binary-encounter-Bethe (BEB) model of Kim and Rudd (Phys. Rev. A 50, 3954), a formula with no fitted constant, on the binding and kinetic energies of Hartree–Fock orbitals from PySCF 2.15.1. Those are in def2-TZVP. The level with the largest share (60%) of the orbital that ωB97X-D3(BJ)'s ion lacks is moved to ωB97M-V's vertical ionisation energy, as is any that lies above that, and the others keep Hartree–Fock's energies, which are often too deep. The rates depend strongly on those levels, so they're rougher than the peak. It's the total over all the ions that a collision gives, but leaves out excitation followed by autoionisation. Orbitals of like energies are listed together. Atoms beyond Ne have that basis uncontracted, and SBKJC core potentials, after Huo and Kim (Chem. Phys. Lett. 319, 576). Ionisation from those cores is left out.", "on_G₀W₀'s_levels": "The same sum, on ωB97X-D3(BJ)'s orbitals in that basis, with their binding energies from PySCF's G₀W₀ (density-fitted, by analytic continuation), and with no level moved. Each estimates a band of the photoelectron spectrum, without spin–orbit coupling, though beyond about 20 eV a real band often breaks up into satellites. Levels that DFT puts deeper than 40 eV only keep DFT's energies, and are marked so. A level's make-up is Löwdin's, in the free atoms' orbitals.", "dipole_and_polarisability": "ωB97M-V without its VV10 term, in PySCF, with all electrons in x2c-TZVPPall and diffuse functions. The polarisability is the electronic part alone, from the dipole in small static fields."}, "checks_against_measurements": ["On 1 measured peak cross section of a transition metal's compound, BEB on Hartree–Fock's levels is off by 0.30 Å² (2.0%), but that is too few to judge. BEB on G₀W₀'s levels is off by 9.7%.", "The rates, and the cross sections away from the peak, aren't checked.", "On 23 measured first photoelectron bands of transition metals' compounds (mostly closed shells), G₀W₀ is off by a mean of 0.25 eV (2.6%) and at most 0.7 eV, which passes the limit of 5% that was set beforehand. Their deeper levels aren't checked.", "On 16 measured polarisabilities (of hydrides, halides, three metallocenes and OsO4), ωB97M-V is off by a mean of 0.31 Å³ (3.6%), which passes the limit of 6% that was set beforehand, as do its trends. It had no case like this one, so this counts as unchecked."], "vertical_ionisation_energy_eV": {"ωB97M-V": 7.43, "PBE0-D3(BJ)": 6.82, "r²SCAN-D4": 6.48, "B2GP-PLYP-D3(BJ)": 7.41}, "Hartree–Fock_orbitals_[binding_eV,kinetic_eV,electrons]": [[8.4, 39.2, 2, "moved to the ionisation energy"], [8.8, 38.0, 4], [11.4, 43.0, 4], [11.6, 41.0, 2], [13.1, 34.3, 2], [13.6, 34.3, 4], [14.2, 27.2, 6], [15.7, 33.4, 6], [16.3, 26.6, 10], [17.0, 26.0, 2], [21.8, 39.5, 6], [25.4, 36.5, 6], [31.0, 46.1, 6], [34.9, 35.9, 6], [59.7, 24.2, 2], [305.8, 436.0, 12], [421.7, 601.9, 6]], "BEB_cross_section_Å²": {"8 eV": 0.13, "10 eV": 1.0, "12 eV": 2.21, "15 eV": 4.72, "20 eV": 10.5, "30 eV": 19.2, "50 eV": 26.5, "70 eV": 28.1, "100 eV": 27.5, "200 eV": 21.8, "500 eV": 12.8, "1000 eV": 7.77}, "its_peak": {"eV": 75, "Å²": 28.2}, "BEB_rate_coefficient_for_Maxwellian_electrons_m³_per_s": {"kT = 2 eV": {"value": 1.2e-15, "with_the_methods'_highest_and_lowest_ionisation_energies": [1.2e-15, 1.8e-15]}, "kT = 3 eV": {"value": 7.6e-15, "with_the_methods'_highest_and_lowest_ionisation_energies": [7.6e-15, 9.4e-15]}, "kT = 5 eV": {"value": 4.2e-14, "with_the_methods'_highest_and_lowest_ionisation_energies": [4.2e-14, 4.7e-14]}, "kT = 10 eV": {"value": 2e-13, "with_the_methods'_highest_and_lowest_ionisation_energies": [2e-13, 2.1e-13]}}, "on_G₀W₀'s_levels": {"G₀W₀_levels_[binding_eV,kinetic_eV,electrons,make-up]": [[7.5, 40.2, 2, "75% N 2p"], [7.9, 38.8, 4, "64% N 2p"], [10.2, 44.6, 4, "50% N 2p"], [10.5, 42.5, 2, "50% N 2p"], [12.4, 34.8, 2, "53% C 2p, 34% H 1s"], [12.7, 34.7, 4, "50% C 2p, 32% H 1s"], [13.4, 27.9, 6, "59% C 2p, 38% H 1s"], [14.6, 34.5, 6, "49% C 2p, 27% N 2p"], [15.0, 26.9, 10, "53% C 2p, 27% H 1s"], [15.7, 26.0, 2, "49% C 2p, 25% H 1s"], [19.4, 40.6, 6, "32% H 1s, 25% C 2p"], [22.4, 37.6, 6, "47% C 2s, 32% H 1s"], [26.5, 46.9, 6, "37% N 2s, 28% C 2s"], [31.2, 35.6, 6, "92% Y 4p"], [52.6, 24.4, 2, "96% Y 4s", "DFT's"], [279.8, 435.6, 12, "99% C 1s", "DFT's"], [390.7, 601.4, 6, "100% N 1s", "DFT's"]], "BEB_cross_section_Å²": {"8 eV": 0.139, "10 eV": 1.43, "12 eV": 3.15, "15 eV": 6.39, "20 eV": 13.4, "30 eV": 23.1, "50 eV": 30.8, "70 eV": 32.3, "100 eV": 31.2, "200 eV": 24.5, "500 eV": 14.3, "1000 eV": 8.6}, "its_peak": {"eV": 72, "Å²": 32.3}, "BEB_rate_coefficient_for_Maxwellian_electrons_m³_per_s": {"kT = 2 eV": 1.8e-15, "kT = 3 eV": 1e-14, "kT = 5 eV": 5.4e-14, "kT = 10 eV": 2.4e-13}, "agreement": "Its first level, at 7.54 eV, is 1% above ωB97M-V's vertical ionisation energy. Its peak is 15% above that on Hartree–Fock's levels, and its rate at kT = 3 eV is 36% above theirs."}, "in_ωB97M-V": {"dipole_moment_D": 0.66, "mean_polarisability_Å³": 22.4}, "atoms_in_ωB97X-D3(BJ)_Å": "Y 0.000 0.000 0.000; C -3.228 -0.297 0.977; N -2.154 -0.045 0.046; C -2.666 0.326 -1.261; H -3.884 0.589 1.111; H -3.884 -1.132 0.650; H -2.832 -0.560 1.972; H -3.297 -0.467 -1.715; H -1.835 0.510 -1.973; H -3.275 1.253 -1.241; C 0.239 -1.348 2.631; N 1.118 -0.622 1.734; C 2.449 -0.508 2.282; H 0.123 -0.856 3.620; H -0.781 -1.435 2.202; H 0.585 -2.385 2.824; H 3.106 0.057 1.602; H 2.921 -1.499 2.453; H 2.457 0.020 3.259; C 0.705 1.810 -2.773; N 1.012 0.997 -1.620; C 2.444 0.809 -1.475; H -0.383 1.964 -2.866; H 1.057 1.349 -3.721; H 1.174 2.815 -2.715; H 2.672 0.175 -0.593; H 2.901 0.300 -2.350; H 2.995 1.761 -1.330", "run_times": ["ωB97X-D3(BJ) relaxations of a neutral species, with its vibrations, and its single points in four functionals and with spin–orbit coupling, and its ions at that structure, its Hartree–Fock orbitals and its dipole in small fields, in PySCF (28 atoms): 1,780 s on 16 vCPUs (Intel Xeon).", "ωB97X-D3(BJ) single points of a neutral and its cation, with the neutral's Hartree–Fock orbitals and G0W0 levels, in PySCF (28 atoms): 300 s on 16 vCPUs (AMD EPYC)."]}